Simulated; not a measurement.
{"material": "amorphous Hf₀.₉Si₀.₁O₂ on Si", "family": "amorphous insulators on silicon, germanium and other cubic channels", "design": {"channel": "Si", "host": "Hf", "guest": "Si", "share": 0.1, "nitrogen": 0}, "what": "one periodic stack of amorphous Hf₀.₉Si₀.₁O₂ and Si(001), with two interfaces", "formula": "Hf34O92Si92", "method": "A stack is periodic, with two abrupt interfaces on Si(001), and has no native oxide, interlayer, hydrogen or fixed charge. The insulator has just enough extra anions to take the electrons of the faces' cut bonds. The insulator was melted and quenched between the faces by the learned potential PET-MAD, with every mass set to 25 u, under restraints that keep the channel whole, its back bonds free of anions, the anions apart and the film unpolarised. Then r²SCAN relaxed it for up to about eight steps at one k-point, with the channel's inner planes held, and lined up the two sides by the potentials at their atoms. The insulator's edges are medians over 6 cells of the glass alone, which PET-MAD quenched and r²SCAN relaxed. They are from PBE0 with 1/ε∞ of exact exchange, in one snapshot of PET-MAD's zero-point and 300 K vibrations. The channel's edges are HSE06's at r²SCAN's lattice, with the valence edge raised as spin–orbit coupling raises r²SCAN's. The code is our DFT code, but for the channel's lattice and spin–orbit shift and the glass's ε∞, which are VASP's.", "check_against_measurements": {"summary": "This method failed its check, against internal photoemission from one group on 12 channels and photoemission from seven groups on silicon. Between channels, a change in the insulator's conduction edge over the channel's valence edge was 0.68 eV off (root mean square), where 0.5 was allowed and predicting no change gives 0.70. A change of insulator was 0.69 eV off for electrons, against 0.64, and 0.87 for holes, against 0.92. Without silica, both were about twice as far off as predicting no change. Against internal photoemission, the conduction edges of insulators other than silica lay 0.5 eV too low on silicon, on average, and 0.5 eV too high on germanium. Barriers for holes were 0.7 eV too high on average, and Al₂O₃'s and HfO₂'s on silicon 0.9 to 2.3 eV too high. Nine of the alloy channels weren't compared, SiGe among them. The channel's gap, which the barrier for electrons subtracts, is unchecked, as are the density, the permittivity and the bonds.", "properties": {}}, "caveats": ["The potential feels no long-range field, and it sets where the ions near the interface end up, and so the interface's dipole. Melting eight pairs again in r²SCAN moved their mean barriers by up to 0.7 eV, and the standard errors leave that out.", "A stack has a gap if r²SCAN gives it over 0.3 eV at its one k-point. The others are averaged in, and the mean is unsound if they are the majority.", "By our own rule, a cell is partly crystallised if its cations' strongest Bragg peak is over half a perfect crystal's. Glassy ones have 0.15 to 0.4 of it, and some lie between.", "The hybrid's gaps of these glasses can miss those of real films by about 2 eV either way. Silica's is 9.9 eV against a measured 8.9 (Afanas'ev and Stesmans, 2000)."], "against_photoemission": "In this design's mean, the insulator's conduction edge over the channel's valence edge is within 0.1 eV of one group's measured value, and the barrier for holes is 0.54 eV above one group's measured value.", "this_stack": {"electron_barrier_ev": 1.174, "hole_barrier_ev": 4.188, "r2scan_gap_at_one_k_point_ev": 1.215}, "mean_of_all_stacks": {"electron_barrier_ev": 1.473, "hole_barrier_ev": 3.889, "percent_with_a_gap": 100.0}, "partly_crystallised": false, "strongest_bragg_peak_of_the_cations": 0.202, "mean_atom_of_the_channel_faces": {"bonds_to_insulator_anions": 2.0, "bonds_to_insulator_cations": 0.0, "bonds_along_the_face": 0.0, "share_with_under_four_bonds": 0.0}, "largest_force_left_ev_angstrom": 0.269, "quench_ps": 13.8, "structure_from_learned_potential": {"lattice_angstrom": [[10.88, 0.0, 0.0], [0.0, 10.88, 0.0], [0.0, 0.0, 31.281]], "sites_fractional": [["Si", 0.0425, 0.0288, 0.4434], ["Si", 0.259, 0.2309, 0.449], ["Si", 0.0323, 0.5184, 0.4357], ["Si", 0.2368, 0.7331, 0.43], ["Si", 0.5382, 0.0177, 0.4406], ["Si", 0.7455, 0.2296, 0.4334], ["Si", 0.5412, 0.5201, 0.4345], ["Si", 0.7328, 0.7319, 0.4321], ["Si", 0.1413, 0.3662, 0.398], ["Si", 0.3857, 0.1243, 0.3981], ["Si", 0.1296, 0.8839, 0.3927], ["Si", 0.3884, 0.6236, 0.3926], ["Si", 0.6395, 0.3758, 0.3904], ["Si", 0.8918, 0.1205, 0.3945], ["Si", 0.6275, 0.8762, 0.391], ["Si", 0.8818, 0.6223, 0.3926], ["Si", 0.0071, 0.2532, 0.3505], ["Si", 0.2578, 0.0061, 0.35], ["Si", 0.0017, 0.7557, 0.3492], ["Si", 0.2545, 0.498, 0.3504], ["Si", 0.5018, 0.2519, 0.3501], ["Si", 0.7578, 0.0018, 0.3492], ["Si", 0.5013, 0.7537, 0.3476], ["Si", 0.7575, 0.5026, 0.3471], ["Si", 0.125, 0.125, 0.3043], ["Si", 0.375, 0.375, 0.3043], ["Si", 0.125, 0.625, 0.3043], ["Si", 0.375, 0.875, 0.3043], ["Si", 0.625, 0.125, 0.3043], ["Si", 0.875, 0.375, 0.3043], ["Si", 0.625, 0.625, 0.3043], ["Si", 0.875, 0.875, 0.3043], ["Si", 0.0, 0.0, 0.2609], ["Si", 0.25, 0.25, 0.2609], ["Si", 0.0, 0.5, 0.2609], ["Si", 0.25, 0.75, 0.2609], ["Si", 0.5, 0.0, 0.2609], ["Si", 0.75, 0.25, 0.2609], ["Si", 0.5, 0.5, 0.2609], ["Si", 0.75, 0.75, 0.2609], ["Si", 0.125, 0.375, 0.2174], ["Si", 0.375, 0.125, 0.2174], ["Si", 0.125, 0.875, 0.2174], ["Si", 0.375, 0.625, 0.2174], ["Si", 0.625, 0.375, 0.2174], ["Si", 0.875, 0.125, 0.2174], ["Si", 0.625, 0.875, 0.2174], ["Si", 0.875, 0.625, 0.2174], ["Si", 0.0, 0.25, 0.1739], ["Si", 0.25, 0.0, 0.1739], ["Si", 0.0, 0.75, 0.1739], ["Si", 0.25, 0.5, 0.1739], ["Si", 0.5, 0.25, 0.1739], ["Si", 0.75, 0.0, 0.1739], ["Si", 0.5, 0.75, 0.1739], ["Si", 0.75, 0.5, 0.1739], ["Si", 0.125, 0.125, 0.1304], ["Si", 0.375, 0.375, 0.1304], ["Si", 0.125, 0.625, 0.1304], ["Si", 0.375, 0.875, 0.1304], ["Si", 0.625, 0.125, 0.1304], ["Si", 0.875, 0.375, 0.1304], ["Si", 0.625, 0.625, 0.1304], ["Si", 0.875, 0.875, 0.1304], ["Si", 0.9944, 0.0038, 0.086], ["Si", 0.2462, 0.2526, 0.0877], ["Si", 0.9905, 0.5072, 0.0893], ["Si", 0.2554, 0.7449, 0.0894], ["Si", 0.4951, 0.004, 0.0867], ["Si", 0.7492, 0.253, 0.0843], ["Si", 0.5012, 0.5021, 0.0856], ["Si", 0.7459, 0.7538, 0.0858], ["Si", 0.1089, 0.375, 0.0494], ["Si", 0.3763, 0.1404, 0.0432], ["Si", 0.128, 0.8704, 0.0504], ["Si", 0.3727, 0.6228, 0.0424], ["Si", 0.6303, 0.3907, 0.0396], ["Si", 0.8688, 0.1222, 0.0382], ["Si", 0.6105, 0.8694, 0.0425], ["Si", 0.8754, 0.633, 0.0429], ["Si", 0.9727, 0.2832, 0.0002], ["Si", 0.2648, 0.9847, 0.01], ["Si", 0.034, 0.7276, 0.004], ["Si", 0.2213, 0.5065, 0.0078], ["Si", 0.5205, 0.2486, 0.9981], ["Si", 0.7048, 0.0169, 0.0003], ["Si", 0.4626, 0.7707, 0.995], ["Si", 0.7757, 0.5033, 0.9939], ["O", 0.6614, 0.8039, 0.5574], ["O", 0.933, 0.206, 0.7776], ["Hf", 0.8879, 0.8308, 0.8106], ["Hf", 0.2234, 0.7779, 0.7804], ["O", 0.8394, 0.2198, 0.5889], ["O", 0.7581, 0.0297, 0.5291], ["Hf", 0.0551, 0.0675, 0.7778], ["O", 0.6271, 0.2893, 0.8182], ["O", 0.7569, 0.5716, 0.9472], ["O", 0.6996, 0.5732, 0.7165], ["O", 0.0603, 0.7497, 0.8148], ["O", 0.1384, 0.9474, 0.6403], ["Hf", 0.0238, 0.9294, 0.6856], ["Hf", 0.9888, 0.1783, 0.8995], ["O", 0.8225, 0.625, 0.5229], ["O", 0.3939, 0.8621, 0.7719], ["O", 0.3279, 0.2755, 0.4928], ["O", 0.9092, 0.818, 0.5824], ["Si", 0.9671, 0.5921, 0.524], ["O", 0.2907, 0.2403, 0.8845], ["Hf", 0.8064, 0.6197, 0.8877], ["O", 0.1929, 0.97, 0.8045], ["O", 0.6673, 0.875, 0.6778], ["O", 0.0989, 0.3863, 0.7396], ["Hf", 0.3481, 0.5131, 0.8], ["O", 0.83, 0.8088, 0.8756], ["Hf", 0.9489, 0.4145, 0.701], ["O", 0.6351, 0.6295, 0.4521], ["O", 0.994, 0.5522, 0.6674], ["O", 0.9715, 0.2633, 0.6696], ["Si", 0.586, 0.4214, 0.8392], ["O", 0.1584, 0.212, 0.8057], ["Hf", 0.8108, 0.2005, 0.6484], ["Hf", 0.1451, 0.6234, 0.8698], ["O", 0.1472, 0.1306, 0.4575], ["O", 0.4869, 0.55, 0.5524], ["O", 0.6368, 0.1314, 0.4477], ["O", 0.5523, 0.5167, 0.7987], ["Hf", 0.3414, 0.581, 0.59], ["O", 0.5963, 0.188, 0.6527], ["O", 0.2712, 0.5465, 0.9037], ["Hf", 0.4718, 0.3537, 0.5291], ["O", 0.5485, 0.0222, 0.7263], ["O", 0.7717, 0.3765, 0.6747], ["O", 0.1271, 0.0607, 0.8816], ["O", 0.9997, 0.7972, 0.9601], ["Hf", 0.0363, 0.3585, 0.8017], ["Si", 0.193, 0.7521, 0.5218], ["O", 0.4743, 0.7358, 0.9442], ["O", 0.813, 0.6602, 0.8138], ["O", 0.8693, 0.3869, 0.9876], ["O", 0.6622, 0.0281, 0.8456], ["O", 0.4594, 0.4316, 0.8644], ["O", 0.0011, 0.5514, 0.5721], ["O", 0.4452, 0.9836, 0.5963], ["O", 0.4175, 0.7276, 0.6106], ["O", 0.3122, 0.6841, 0.8348], ["Hf", 0.7919, 0.1743, 0.8233], ["O", 0.5453, 0.4605, 0.6565], ["O", 0.2187, 0.8606, 0.5554], ["O", 0.3684, 0.3457, 0.7713], ["O", 0.8, 0.163, 0.8903], ["Si", 0.6503, 0.4492, 0.6926], ["O", 0.2628, 0.7879, 0.4779], ["O", 0.2839, 0.617, 0.7563], ["O", 0.9982, 0.4947, 0.4865], ["O", 0.5015, 0.4415, 0.4755], ["Hf", 0.5381, 0.9208, 0.8143], ["Hf", 0.7318, 0.5424, 0.7774], ["O", 0.2711, 0.4098, 0.9734], ["O", 0.7904, 0.8145, 0.4698], ["O", 0.4859, 0.3031, 0.9516], ["Hf", 0.743, 0.2302, 0.5357], ["O", 0.9325, 0.9285, 0.7518], ["O", 0.7058, 0.9489, 0.9536], ["O", 0.3662, 0.8857, 0.9925], ["O", 0.5996, 0.3602, 0.7304], ["O", 0.1687, 0.4805, 0.8242], ["O", 0.5623, 0.1844, 0.5416], ["O", 0.8606, 0.0437, 0.6826], ["O", 0.682, 0.9921, 0.6089], ["O", 0.1283, 0.6156, 0.9902], ["O", 0.71, 0.1276, 0.7649], ["O", 0.3925, 0.9514, 0.8661], ["O", 0.9913, 0.9745, 0.4884], ["Hf", 0.0121, 0.6697, 0.6203], ["O", 0.1712, 0.8702, 0.7266], ["Hf", 0.3371, 0.9944, 0.7294], ["O", 0.1384, 0.6232, 0.4389], ["O", 0.9754, 0.5753, 0.8871], ["Hf", 0.5808, 0.9777, 0.5477], ["Hf", 0.2826, 0.0984, 0.845], ["O", 0.7108, 0.482, 0.8575], ["Hf", 0.29, 0.865, 0.6139], ["O", 0.1691, 0.1083, 0.7263], ["Hf", 0.4457, 0.3137, 0.6469], ["Hf", 0.7373, 0.9683, 0.7292], ["Hf", 0.7568, 0.818, 0.6196], ["Hf", 0.3959, 0.775, 0.8875], ["O", 0.3998, 0.1782, 0.7078], ["O", 0.3776, 0.9309, 0.673], ["O", 0.2447, 0.6215, 0.5397], ["O", 0.3858, 0.3695, 0.5902], ["Hf", 0.5372, 0.2042, 0.7574], ["O", 0.2948, 0.3721, 0.6744], ["O", 0.6653, 0.4005, 0.5478], ["O", 0.2012, 0.7897, 0.8984], ["O", 0.8801, 0.4414, 0.7672], ["O", 0.7316, 0.6363, 0.6136], ["O", 0.9401, 0.2993, 0.852], ["O", 0.5122, 0.9642, 0.4886], ["Hf", 0.3511, 0.3793, 0.9171], ["Hf", 0.2496, 0.2868, 0.7266], ["O", 0.1899, 0.6915, 0.623], ["O", 0.7071, 0.8643, 0.7815], ["Hf", 0.545, 0.0057, 0.653], ["O", 0.9208, 0.7966, 0.6632], ["O", 0.9109, 0.0155, 0.8297], ["Hf", 0.0986, 0.9207, 0.9267], ["O", 0.1865, 0.0206, 0.9676], ["O", 0.0316, 0.25, 0.9538], ["O", 0.0403, 0.7276, 0.5154], ["O", 0.9376, 0.0121, 0.9248], ["O", 0.4257, 0.097, 0.7965], ["Hf", 0.8688, 0.8791, 0.5203], ["O", 0.5481, 0.777, 0.8519], ["Hf", 0.6693, 0.595, 0.5566], ["O", 0.804, 0.2773, 0.4785], ["O", 0.6167, 0.1352, 0.9917], ["Hf", 0.772, 0.978, 0.8974]]}, "structure_after_r2scan": {"lattice_angstrom": [[10.88, 0.0, 0.0], [0.0, 10.88, 0.0], [0.0, 0.0, 31.281]], "sites_fractional": [["Si", 0.0341, 0.0291, 0.4398], ["Si", 0.2475, 0.2319, 0.4435], ["Si", 0.0297, 0.522, 0.4327], ["Si", 0.2307, 0.739, 0.4273], ["Si", 0.5326, 0.0184, 0.436], ["Si", 0.7391, 0.2313, 0.4307], ["Si", 0.5388, 0.5194, 0.4298], ["Si", 0.7273, 0.731, 0.4306], ["Si", 0.1361, 0.3687, 0.3959], ["Si", 0.3803, 0.1249, 0.3961], ["Si", 0.1235, 0.8863, 0.39], ["Si", 0.3838, 0.6265, 0.392], ["Si", 0.6379, 0.3766, 0.3871], ["Si", 0.8864, 0.1225, 0.3931], ["Si", 0.6251, 0.8753, 0.3893], ["Si", 0.8782, 0.6242, 0.3918], ["Si", 0.005, 0.2528, 0.3493], ["Si", 0.2558, 0.0058, 0.3483], ["Si", 0.9993, 0.7543, 0.3479], ["Si", 0.2531, 0.4991, 0.3495], ["Si", 0.4996, 0.2505, 0.3486], ["Si", 0.7561, 0.001, 0.3482], ["Si", 0.4997, 0.7522, 0.3466], ["Si", 0.758, 0.5037, 0.3456], ["Si", 0.125, 0.125, 0.3043], ["Si", 0.375, 0.375, 0.3043], ["Si", 0.125, 0.625, 0.3043], ["Si", 0.375, 0.875, 0.3043], ["Si", 0.625, 0.125, 0.3043], ["Si", 0.875, 0.375, 0.3043], ["Si", 0.625, 0.625, 0.3043], ["Si", 0.875, 0.875, 0.3043], ["Si", 0.0, 0.0, 0.2609], ["Si", 0.25, 0.25, 0.2609], ["Si", 0.0, 0.5, 0.2609], ["Si", 0.25, 0.75, 0.2609], ["Si", 0.5, 0.0, 0.2609], ["Si", 0.75, 0.25, 0.2609], ["Si", 0.5, 0.5, 0.2609], ["Si", 0.75, 0.75, 0.2609], ["Si", 0.125, 0.375, 0.2174], ["Si", 0.375, 0.125, 0.2174], ["Si", 0.125, 0.875, 0.2174], ["Si", 0.375, 0.625, 0.2174], ["Si", 0.625, 0.375, 0.2174], ["Si", 0.875, 0.125, 0.2174], ["Si", 0.625, 0.875, 0.2174], ["Si", 0.875, 0.625, 0.2174], ["Si", 0.0, 0.25, 0.1739], ["Si", 0.25, 0.0, 0.1739], ["Si", 0.0, 0.75, 0.1739], ["Si", 0.25, 0.5, 0.1739], ["Si", 0.5, 0.25, 0.1739], ["Si", 0.75, 0.0, 0.1739], ["Si", 0.5, 0.75, 0.1739], ["Si", 0.75, 0.5, 0.1739], ["Si", 0.125, 0.125, 0.1304], ["Si", 0.375, 0.375, 0.1304], ["Si", 0.125, 0.625, 0.1304], ["Si", 0.375, 0.875, 0.1304], ["Si", 0.625, 0.125, 0.1304], ["Si", 0.875, 0.375, 0.1304], ["Si", 0.625, 0.625, 0.1304], ["Si", 0.875, 0.875, 0.1304], ["Si", 0.9956, 0.0016, 0.0856], ["Si", 0.2473, 0.2506, 0.0873], ["Si", 0.992, 0.5051, 0.0893], ["Si", 0.2534, 0.7459, 0.0883], ["Si", 0.494, 0.0024, 0.0866], ["Si", 0.7487, 0.2516, 0.0843], ["Si", 0.5008, 0.5003, 0.0853], ["Si", 0.7458, 0.7532, 0.086], ["Si", 0.1083, 0.3709, 0.0489], ["Si", 0.3726, 0.1337, 0.0417], ["Si", 0.1249, 0.869, 0.0472], ["Si", 0.3696, 0.6181, 0.0418], ["Si", 0.6254, 0.3829, 0.0388], ["Si", 0.8672, 0.1189, 0.0384], ["Si", 0.6077, 0.866, 0.0428], ["Si", 0.8738, 0.63, 0.0431], ["Si", 0.9716, 0.2775, 0.0006], ["Si", 0.2649, 0.9786, 0.0062], ["Si", 0.0291, 0.7224, 0.0022], ["Si", 0.2161, 0.5039, 0.0067], ["Si", 0.5171, 0.2381, 0.997], ["Si", 0.7031, 0.0133, 0.0015], ["Si", 0.4614, 0.7638, 0.9955], ["Si", 0.775, 0.4933, 0.9966], ["O", 0.6556, 0.8103, 0.5538], ["O", 0.914, 0.1788, 0.7798], ["Hf", 0.8652, 0.7994, 0.8085], ["Hf", 0.2173, 0.754, 0.7817], ["O", 0.8239, 0.2206, 0.5863], ["O", 0.7474, 0.0361, 0.5263], ["Hf", 0.0344, 0.0371, 0.7837], ["O", 0.6384, 0.2853, 0.8168], ["O", 0.7521, 0.5619, 0.9497], ["O", 0.6901, 0.546, 0.7172], ["O", 0.0503, 0.7258, 0.8148], ["O", 0.1529, 0.9324, 0.6492], ["Hf", 0.0107, 0.9177, 0.6877], ["Hf", 0.9938, 0.1655, 0.9004], ["O", 0.8098, 0.6174, 0.5189], ["O", 0.3792, 0.8524, 0.7643], ["O", 0.313, 0.2816, 0.4877], ["O", 0.9006, 0.8127, 0.5796], ["Si", 0.9557, 0.5942, 0.5199], ["O", 0.2597, 0.2216, 0.8839], ["Hf", 0.7988, 0.5983, 0.8906], ["O", 0.1895, 0.9491, 0.8011], ["O", 0.6565, 0.8586, 0.6751], ["O", 0.0876, 0.3534, 0.734], ["Hf", 0.336, 0.4873, 0.7968], ["O", 0.8171, 0.7817, 0.874], ["Hf", 0.939, 0.393, 0.6959], ["O", 0.6288, 0.6283, 0.4506], ["O", 0.9868, 0.5308, 0.6619], ["O", 0.9547, 0.2434, 0.6636], ["Si", 0.5745, 0.4042, 0.841], ["O", 0.1528, 0.1893, 0.7971], ["Hf", 0.7938, 0.1809, 0.6441], ["Hf", 0.1344, 0.6037, 0.8673], ["O", 0.1383, 0.1308, 0.454], ["O", 0.4703, 0.5541, 0.5395], ["O", 0.6312, 0.1315, 0.4444], ["O", 0.5369, 0.496, 0.7998], ["Hf", 0.3256, 0.5826, 0.5781], ["O", 0.5608, 0.1875, 0.6384], ["O", 0.2827, 0.5415, 0.8984], ["Hf", 0.457, 0.3546, 0.5217], ["O", 0.5827, 0.0618, 0.7085], ["O", 0.7542, 0.3538, 0.6719], ["O", 0.113, 0.0344, 0.8751], ["O", 0.9912, 0.7831, 0.9564], ["Hf", 0.0254, 0.3361, 0.798], ["Si", 0.1722, 0.7625, 0.5168], ["O", 0.4731, 0.7202, 0.9449], ["O", 0.8027, 0.6265, 0.8088], ["O", 0.8708, 0.3814, 0.9858], ["O", 0.6547, 0.9983, 0.8531], ["O", 0.4442, 0.3892, 0.8622], ["O", 0.9938, 0.5551, 0.5678], ["O", 0.4375, 0.9789, 0.5906], ["O", 0.411, 0.7258, 0.5986], ["O", 0.3033, 0.6614, 0.8309], ["Hf", 0.7782, 0.1488, 0.8258], ["O", 0.5232, 0.4475, 0.6606], ["O", 0.1948, 0.8625, 0.554], ["O", 0.3568, 0.322, 0.7662], ["O", 0.8042, 0.142, 0.8903], ["Si", 0.6352, 0.4238, 0.6932], ["O", 0.2455, 0.8053, 0.4745], ["O", 0.2736, 0.5937, 0.754], ["O", 0.9931, 0.4967, 0.4832], ["O", 0.5057, 0.4257, 0.4681], ["Hf", 0.5286, 0.9058, 0.8195], ["Hf", 0.7191, 0.5005, 0.7767], ["O", 0.2562, 0.411, 0.969], ["O", 0.779, 0.8154, 0.4692], ["O", 0.4711, 0.2888, 0.9505], ["Hf", 0.729, 0.2353, 0.5329], ["O", 0.9179, 0.9027, 0.7511], ["O", 0.7136, 0.9357, 0.9564], ["O", 0.3666, 0.8793, 0.9891], ["O", 0.5968, 0.3333, 0.7324], ["O", 0.1571, 0.457, 0.8219], ["O", 0.548, 0.1864, 0.5364], ["O", 0.8495, 0.028, 0.6826], ["O", 0.6868, 0.9941, 0.6087], ["O", 0.1258, 0.6131, 0.9879], ["O", 0.6806, 0.0828, 0.775], ["O", 0.3751, 0.9214, 0.8659], ["O", 0.9806, 0.9761, 0.4849], ["Hf", 0.0082, 0.6603, 0.6186], ["O", 0.1431, 0.8191, 0.7257], ["Hf", 0.2879, 0.9409, 0.7167], ["O", 0.1357, 0.6269, 0.4373], ["O", 0.9681, 0.5518, 0.8861], ["Hf", 0.5722, 0.9811, 0.542], ["Hf", 0.2784, 0.0749, 0.8444], ["O", 0.6906, 0.4714, 0.8624], ["Hf", 0.2885, 0.859, 0.6088], ["O", 0.119, 0.0645, 0.7233], ["Hf", 0.4302, 0.3125, 0.6354], ["Hf", 0.7249, 0.9502, 0.7271], ["Hf", 0.7488, 0.8085, 0.6167], ["Hf", 0.3846, 0.7379, 0.8891], ["O", 0.3646, 0.1049, 0.729], ["O", 0.3891, 0.9011, 0.6674], ["O", 0.2245, 0.6279, 0.5302], ["O", 0.3626, 0.3866, 0.5826], ["Hf", 0.5215, 0.1782, 0.7586], ["O", 0.2913, 0.282, 0.6717], ["O", 0.6492, 0.4038, 0.5456], ["O", 0.1904, 0.7673, 0.8954], ["O", 0.8763, 0.4149, 0.7627], ["O", 0.7107, 0.6317, 0.6078], ["O", 0.9472, 0.2809, 0.8517], ["O", 0.5047, 0.9635, 0.4842], ["Hf", 0.3358, 0.3589, 0.9162], ["Hf", 0.2298, 0.2354, 0.7289], ["O", 0.1869, 0.681, 0.6179], ["O", 0.6907, 0.842, 0.7802], ["Hf", 0.5407, 0.9988, 0.6479], ["O", 0.9135, 0.7852, 0.6591], ["O", 0.8956, 0.9827, 0.8293], ["Hf", 0.0986, 0.9034, 0.9252], ["O", 0.1942, 0.0112, 0.9611], ["O", 0.0323, 0.2404, 0.9543], ["O", 0.0209, 0.7333, 0.51], ["O", 0.9421, 0.0001, 0.9258], ["O", 0.442, 0.0859, 0.8094], ["Hf", 0.8595, 0.8832, 0.5183], ["O", 0.5323, 0.7509, 0.852], ["Hf", 0.6524, 0.5968, 0.5498], ["O", 0.7932, 0.2802, 0.4765], ["O", 0.6162, 0.1286, 0.9868], ["Hf", 0.7786, 0.9544, 0.9004]]}, "definitions": "The barrier for holes is the channel's valence edge less the insulator's, and that for electrons is the insulator's conduction edge less the channel's. By our own rule, the glass's valence edge passes over one filled level for every 20 anions, which in oxides usually puts it 0.2 to 0.7 eV under the highest, and with nitrogen can put it further. Its conduction edge passes over up to as many empty levels that are spread over fewer than ten atoms.", "run_times": ["r²SCAN and HSE06 on the channel's crystal in our DFT code (8 atoms): 26 s on 16 vCPUs (Intel Xeon).", "melt, quench and vibrations of the glass with PET-MAD, 6 runs (99 atoms): 1,576 to 2,757 s each on 4 vCPUs (AMD EPYC).", "r²SCAN relaxation of the glass in our DFT code, 6 runs (99 atoms): 158 to 299 s each on 16 vCPUs (AMD EPYC, Intel Xeon).", "levels of the glass in our DFT code, once with HSE06 and twice with dielectric-dependent PBE0, 6 runs (99 atoms): 419 to 753 s each on 16 vCPUs (AMD EPYC, Intel Xeon).", "melt and quench of the insulator on the channel with PET-MAD, 10 runs (218 atoms): 436 to 1,356 s each on 16 vCPUs (AMD EPYC, Intel Xeon).", "r²SCAN relaxation of the stack in our DFT code, 10 runs (218 atoms): 200 to 692 s each on 16 vCPUs (AMD EPYC, Intel Xeon)."]}